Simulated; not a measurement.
{"formula": "Sb2Se3", "space_group": "Pnma", "property": "a dopant's or impurity's charge states, levels and formation energy", "of": {"defect": "interstitial Zn"}, "series": ["Guests between the atoms in Sb2Se3 (Pnma)", "Zn between the atoms in different crystals"], "results": {"r²SCAN+rVV10": {"method": {"name": "r²SCAN+rVV10 supercell at one k-point, searched from several starting structures in PBEsol, corrected for its size, and set against HSE06's band edges, with the energies of the states that are stable or nearly so from a larger supercell of 120 atoms at four k-points", "program": "VASP 6.6.1 for the supercells and the alignment of the band edges, and our DFT code for the host's permittivities, gap in HSE06 and competing phases, with our own scripts for the search, the relaxations and the size correction", "known_error": "As it's run here, against 10 measured levels of interstitials (all in Si or Ge), this method was 0.08 eV off on average, or 7% of the gap (18% at worst), where guessing mid-gap is 27% off. Any that it didn't find in the gap (2) count as at its edge. That passed our mark. The tests of the method as it's run here weren't blind: the calculation, and our rules for which values count, were refined after results on those cases had been seen, though nothing was fitted to them. Formation energies were checked only for 8 interstitial 3d metals in Si, and were 0.43 eV (16%) from measured ones on average, and mostly too low.", "formation_energies": "They are VASP's, all lowered by 0.04 eV, which is our DFT code's difference from it on single points at a charge of +2, each with its own elements. That is because VASP's PAW files here are lighter."}, "values": {"host_band_gap_in_HSE06_eV": 1.41, "stable_charges": [2, 0], "further_charges_may_be_stable": true, "transition_levels": [{"charges": "+2/0", "above_valence_band_eV": 0.86, "below_conduction_band_eV": 0.55}], "formation_energy_with_fermi_level_at_valence_band_top_eV": {"+2": -0.57, "+1": 0.67, "0": 1.15}, "formation_energy_with_fermi_level_in_mid_gap_eV": 0.84, "growth_for_these_energies": {"favours_the_defect": "most", "chemical_potentials_from_elements_at_0_K_eV": {"Zn": -1.18}, "in_equilibrium_with": ["elemental Sb", "solid ZnSe from the Materials Project"]}}, "bader_charges": {"method": "Bader's partition of r²SCAN+rVV10's density in our DFT code, on VASP's structures and spins, in units of e. They are usually much smaller than formal charges.", "by_the_cell's_charge": {"+2": {"nearest_neighbours": [{"element": "Se", "count": 4, "mean_charge": -0.71, "in_the_perfect_crystal": -0.66}]}, "0": {"guest": 0.63, "nearest_neighbours": [{"element": "Sb", "count": 1, "mean_charge": 0.47, "in_the_perfect_crystal": 1.0}, {"element": "Se", "count": 3, "mean_charge": -0.73}]}}}, "second_code": {"method": "Our DFT code repeated the stable states in r²SCAN+rVV10 as single points on VASP's structures and spins, with its own PAW files and its own energies of the elements. It then searched each for a lower electronic state, with the spin free and the atoms held. The structures, the band edges, any change in a larger supercell and any hydrogen-like estimate are taken from the first calculation, so those aren't checked.", "levels_above_valence_band": {"(+2/0)": {"VASP_eV": 0.86, "dft_eV": 0.87, "difference_as_percent_of_the_gap": 0.7}}, "formation_energy_from_the_elements_in_mid_gap": {"VASP_eV": -0.3, "dft_eV": -0.33, "difference_as_percent": -12.8}, "search_by_charge": {"+2": "It found no state more than 0.05 eV lower.", "0": "It found no state more than 0.05 eV lower."}}}, "HSE06": {"method": {"name": "HSE06 supercell at one k-point, with the atoms relaxed from where r²SCAN+rVV10 left them after a search in PBEsol, and corrected for its size, with r²SCAN+rVV10's changes of energy in a larger supercell of 120 atoms at four k-points", "program": "Our DFT code, after the semilocal runs in VASP 6.6.1, with our own scripts for the search, the relaxations and the size correction", "known_error": "As it's run here, against 9 measured levels of interstitials (all in Si or Ge), this method was 0.13 eV off on average, or 12% of the gap (28% at worst), where guessing mid-gap is 26% off. Any that it didn't find in the gap (2) count as at its edge. That missed our pass mark, since it lacked over a fifth of the levels. It gave no value for 1 more. The tests of the method as it's run here weren't blind: the calculation, and our rules for which values count, were refined after results on those cases had been seen, though nothing was fitted to them."}, "values": {"host_band_gap_eV": 1.44, "stable_charges": [2, 0], "further_charges_may_be_stable": true, "transition_levels": [{"charges": "+2/0", "above_valence_band_eV": 0.92, "below_conduction_band_eV": 0.52}]}}, "DD-RSH-CAM": {"method": {"name": "DD-RSH-CAM supercell at one k-point, with the atoms relaxed from where r²SCAN+rVV10 left them after a search in PBEsol, and corrected for its size, with r²SCAN+rVV10's changes of energy in a larger supercell of 120 atoms at four k-points", "program": "Our DFT code, after the semilocal runs in VASP 6.6.1, with our own scripts for the search, the relaxations and the size correction", "known_error": "As it's run here, against 9 measured levels of interstitials (all in Si or Ge), this method was 0.23 eV off on average, or 20% of the gap (54% at worst), and mostly too high, where guessing mid-gap is 26% off. Any that it didn't find in the gap (2) count as at its edge. That missed our pass mark, since it lacked over a fifth of the levels. It gave no value for 1 more. The tests of the method as it's run here weren't blind: the calculation, and our rules for which values count, were refined after results on those cases had been seen, though nothing was fitted to them."}, "values": {"host_band_gap_eV": 1.37, "stable_charges": [2, 0], "further_charges_may_be_stable": true, "transition_levels": [{"charges": "+2/0", "above_valence_band_eV": 0.9, "below_conduction_band_eV": 0.47}]}}}, "formation_energy_from_the_elements_in_mid_gap": {"about": "The guest comes from its element at 0 K, and any atom that it replaces returns to its own, so no compound limits their chemical potentials. The Fermi level is in the middle of HSE06's gap, and each method has its own lowest charge there. The elements have r²SCAN's structures and magnetic orders in each method, but for weak moments and moves worth under 0.05 eV, and any change that r²SCAN found in a larger supercell is added in each. Unless it's noted otherwise, the r²SCAN and rev-vdW-DF2 values are VASP's, shifted by our DFT code's difference from it on single points in r²SCAN. The HSE06 value comes from the same code and supercells as its levels, with no dispersion forces. The rev-vdW-DF2 value comes from single points in VASP on r²SCAN's structures and spins, at each charge within 0.5 eV of the lowest in r²SCAN. HSE06's and rev-vdW-DF2's formation energies haven't been checked against measurements.", "r²SCAN+rVV10": {"program": "VASP, shifted towards our DFT code", "charge": 2, "energy_eV": -0.33}, "HSE06": {"program": "our DFT code", "charge": 2, "energy_eV": -0.36, "by_charge_with_fermi_level_at_valence_band_top_eV": {"+2": -1.8, "0": 0.04}}, "rev-vdW-DF2": {"program": "VASP, shifted towards our DFT code", "charge": 2, "energy_eV": -0.31}, "agreement": {"on_the_sign": "they agree", "spread_eV": 0.05, "spread_as_percent_of_the_mean_size": 15}}, "explaining_quantities": {"about": "These are for the first supercell, and the charges that came out stable, except those whose energy is only an estimate. Each functional relaxes from the last one's structure, and stops once it's predicted to gain under 8 meV more (16 in r²SCAN, after its first step), so distances may be a few hundredths of an Å off its own minimum, or still the last one's. One k-point can split bonds that should be equal, by as much as 6% for a soft centre in a narrow gap, and so a splitting of that size doesn't show a real distortion. A guest's move off its site may be false too. Orbitals are Kohn–Sham ones at the supercell's one k-point, which misses the band edges, and count from that functional's own valence-band top with no correction for the cell's charge, so they aren't transition levels. The nearest atoms needn't all be bonded.", "host_band_edges_on_r²SCAN+rVV10's_structure_with_the_mean_potentials_aligned": {"r²SCAN+rVV10": {"valence_band_top_eV": 0.0, "conduction_band_bottom_eV": 1.09}, "HSE06": {"valence_band_top_eV": -0.21, "conduction_band_bottom_eV": 1.21}}, "host_static_permittivity_in_r²SCAN_principal_values": [12.8, 101.4, 108.6], "r²SCAN+rVV10": {"moments_and_shares": "within VASP's atomic spheres", "by_charge": {"+2": {"nearest_atoms_Å": {"Se": [2.42, 2.43, 2.43, 2.44]}, "largest_move_of_a_host_atom_Å": 0.18, "the_cell's_moment_μB": 0, "highest_filled_orbital": {"eV": -0.08, "percent_on_the_guest": 0}, "lowest_empty_orbital": {"eV": 1.05, "percent_on_the_guest": 8}}, "0": {"nearest_atoms_Å": {"Se": [2.45, 2.47, 2.48], "Sb": [2.56]}, "largest_move_of_a_host_atom_Å": 1.74, "the_cell's_moment_μB": 0, "highest_filled_orbital": {"eV": 0.03, "percent_on_the_guest": 8}, "lowest_empty_orbital": {"eV": 1.32, "percent_on_the_guest": 0}}}}, "HSE06": {"moments_and_shares": "Hirshfeld's and Voronoi's, in our DFT code", "by_charge": {"+2": {"nearest_atoms_Å": {"Se": [2.42, 2.44, 2.45, 2.45]}, "largest_move_of_a_host_atom_Å": 0.18, "the_cell's_moment_μB": 0, "highest_filled_orbital": {"eV": -0.07, "percent_on_the_guest": 0}, "lowest_empty_orbital": {"eV": 1.51, "percent_on_the_guest": 7}}, "0": {"nearest_atoms_Å": {"Se": [2.45, 2.48, 2.49], "Sb": [2.59]}, "largest_move_of_a_host_atom_Å": 1.79, "the_cell's_moment_μB": 0, "highest_filled_orbital": {"eV": 0.05, "percent_on_the_guest": 7}, "lowest_empty_orbital": {"eV": 1.75, "percent_on_the_guest": 0}}}}, "DD-RSH-CAM": {"moments_and_shares": "Hirshfeld's and Voronoi's, in our DFT code", "by_charge": {"+2": {"nearest_atoms_Å": {"Se": [2.44, 2.45, 2.46, 2.47]}, "largest_move_of_a_host_atom_Å": 0.19, "the_cell's_moment_μB": 0, "highest_filled_orbital": {"eV": -0.08, "percent_on_the_guest": 0}, "lowest_empty_orbital": {"eV": 1.43, "percent_on_the_guest": 7}}, "0": {"nearest_atoms_Å": {"Se": [2.48, 2.5, 2.5], "Sb": [2.62]}, "largest_move_of_a_host_atom_Å": 1.81, "the_cell's_moment_μB": 0, "highest_filled_orbital": {"eV": 0.04, "percent_on_the_guest": 7}, "lowest_empty_orbital": {"eV": 1.66, "percent_on_the_guest": 0}}}}}, "structure": {"host": {"relaxed_in": "r²SCAN+rVV10", "relaxed_by": "our DFT code", "cell": {"a": 12.011, "b": 3.989, "c": 11.609}, "sites": [["Sb", "4c", 0.0304, 0.25, 0.171], ["Sb", "4c", 0.3552, 0.25, 0.9615], ["Se", "4c", 0.0531, 0.25, 0.6286], ["Se", "4c", 0.2104, 0.25, 0.3061], ["Se", "4c", 0.3721, 0.25, 0.5542]], "starting_structure": "a measured one from the Crystallography Open Database"}, "defect_in_r²SCAN+rVV10": {"supercell_vectors_Å": [[0.0, 0.0, -11.609], [0.0, -11.966, 0.0], [-12.011, 0.0, 0.0]], "the_16_nearest_atoms_from_the_guest_by_charge_Å": {"+2": [["Se", -1.7, -0.04, -1.71], ["Se", 2.31, 0.03, -0.75], ["Se", -0.65, 1.99, 1.23], ["Se", -0.66, -1.99, 1.25], ["Sb", -1.47, 0.01, 3.21], ["Sb", -2.89, 2.04, -0.28], ["Sb", -2.89, -2.07, -0.27], ["Sb", 1.13, -2.02, -2.85], ["Sb", 1.13, 2.03, -2.85], ["Sb", 3.27, -1.95, 1.51], ["Sb", 3.27, 2.04, 1.51], ["Se", -3.8, 0.02, 2.03], ["Se", 2.23, -3.96, -0.82], ["Se", 0.31, 0.01, -4.61], ["Se", -1.66, 3.98, -1.66], ["Se", -1.66, -4.02, -1.66]], "0": [["Se", -1.75, 0.0, 1.71], ["Se", -0.4, -1.98, -1.42], ["Se", -0.43, 1.97, -1.43], ["Sb", 2.28, 0.05, 1.18], ["Sb", -2.82, 1.98, -0.35], ["Sb", -2.81, -2.05, -0.37], ["Se", 1.66, -2.15, 2.58], ["Se", 1.6, 2.21, 2.59], ["Sb", -1.46, -0.04, -3.77], ["Se", 3.49, -1.97, -0.71], ["Sb", 0.7, 3.99, 0.52], ["Sb", 0.71, -3.99, 0.5], ["Se", 3.49, 2.12, -0.69], ["Se", -3.61, -0.02, -2.16], ["Sb", -0.72, -1.89, 3.76], ["Se", 2.45, 0.07, -3.56]]}}}, "notes": {"on all the methods": ["Charges from +2 to 0 were calculated, in a supercell of 60 atoms whose images lie 11.6 Å apart. There, at one mean-value k-point, away from Γ, VASP relaxed 99 defect structures with PBEsol, and then, with r²SCAN+rVV10, the best at each charge that the defect held. A relaxation stops, often at its first step in the second functional, once it is predicted to gain under 4 meV more in the first or 8 meV in the second (16 after its first step), and that gain is counted. One that runs out of steps may have up to 50 meV left. The size correction (after Kumagai and Oba) uses a static permittivity of 13 to 109 by axis. Of the structures in PBEsol, 72 began from random places, at charges of +2, +1 and 0, and three of these came to no usable end. An earlier best structure at each such charge was also relaxed further in PBEsol, towards a tolerance of 0.2 meV. Where PBEsol left other forms near the best there, the lowest few were relaxed in r²SCAN+rVV10 too. Last, three in PBEsol began from the best structure of a nearby charge. That stage found no clearly lower state that is counted. Since the first supercell's size can decide between close structures, one more of them, at a charge of 0, was relaxed in r²SCAN+rVV10 in a larger one too. No clearly lower state came of that.", "No run was made at a negative charge, since the search stops where PBEsol shows no level of the defect's own for more electrons, so such a state isn't ruled out.", "Only its likeliest places and some random ones were calculated, so a lower one may have been missed.", "A guest that takes a host atom's site, and leaves that atom between the others, can count as this defect too, but the search often misses such forms. The values aren't compared with those of the two as separate defects, which may cost less.", "Only the nearest neighbours are listed, so longer bonds may be left out.", "Every value leaves out spin–orbit coupling, which in r²SCAN+rVV10 narrows the host's gap by 0.09 eV (8%).", "The host was relaxed with its symmetry kept. On a coarser k-mesh that both codes took, VASP's gap with the supercell's PAW files differs from our DFT code's in HSE06 by −0.030 eV (−2.1%), and in DD-RSH-CAM by −0.054 eV (−4.0%). The conduction-band bottom is set by our DFT code's gap, so depths below it from VASP's cells would change by as much against VASP's own.", "DD-RSH-CAM's share of exact exchange comes from the electronic permittivity in r²SCAN, and wasn't made self-consistent. Fitted to the screening in the random-phase approximation on r²SCAN's bands, its inverse range is 1.19 Å⁻¹.", "The search can still miss a lower structure. In 91 settled defects of a random sample, twelve further random starting structures at each charge that they held lowered the least energy at some Fermi level by over 0.1 eV in 11, in r²SCAN's first supercell. The median of those falls was 0.4 eV (17% of the gap), and the largest 1.9 eV. Counting unstable charges too, 27 of 424 states fell by over 0.1 eV. This record's search had one more round than was tested there, and how often that still misses a structure wasn't measured.", "To scale any error here, 0.1 eV is 7.1% of this crystal's gap in HSE06. The tests and other runs of ours that the methods' notes cite mostly used earlier builds of the programs."], "on r²SCAN+rVV10": ["Aligned by the mean electrostatic potential, HSE06's valence-band top lies 0.21 eV below r²SCAN+rVV10's, and its conduction-band bottom 0.12 eV above r²SCAN+rVV10's, whose gap is 1.09 eV with the supercell's settings. Unless it is said below, a deep level stays put while those edges move, so its depth changes by that edge's shift.", "With r²SCAN+rVV10, VASP also relaxed the states that are stable or nearly so in a larger supercell, of 120 atoms whose images lie 16.7 Å apart, and corrected them likewise. That changed their energies by +0.01 eV at +2, +0.02 eV at +1 and +0.01 eV at 0. In that cell they and the perfect crystal were last relaxed with four k-points in place of one, which by itself changed their energies by up to 0.01 eV, except that a state with a trapped or a widely spread carrier kept one, and takes that change from a state without it. The results include those changes, while the structures and the relaxation that follows a capture are the first cell's. Any other charge takes the change of the nearest one that was repeated. Counting from the valence-band top, the first cell alone gave (+2/0) at 0.86 eV.", "The level (+2/0) takes more than one electron at once (negative U), and there the charge +1 lies 0.38 eV higher.", "At a charge of +2, it has 4 Se at 2.43 Å. At a charge of 0, it has 3 Se at 2.45 to 2.48 Å and 1 Sb at 2.56 Å, and one Sb atom has moved 1.7 Å away from it.", "From its element at 0 K, whatever else that would form, it costs 1.18 eV less.", "The following capture's numbers are only for information, and aren't settled, since a carrier has a wide orbital, which so small a cell confines. At a charge of +1 the defect can capture an electron from the conduction-band bottom, which frees 0.93 eV. The atoms then rearrange, by 35.6 amu^½ Å in mass-weighted distance. An atom moves by 1.5 Å or more, even to the nearest copy of the final structure. Any error in HSE06's gap passes into these energies. This capture is at the level (+1/0), 0.48 eV above the valence-band top and 0.93 eV below the conduction-band bottom. That isn't among the levels above, since the state at a charge of +1 misses being stable by 0.38 eV where it comes nearest. In that state, with one unpaired electron and 34% of the atoms' spin on one Sb, it has 4 Se at 2.37 to 2.47 Å.", "With the Fermi level less than 0.28 eV above the valence-band top its energy is below zero, so it would form until it had pushed the Fermi level back.", "The chemical potentials rest on energies at 0 K in r²SCAN+rVV10, by our DFT code, of the elements, the host and any competing phases, each relaxed within its symmetry and searched for lower magnetic states in small cells. Those phases were picked from lists of known and predicted crystals by earlier calculations and learned potentials' estimates, so one may have been missed. Unmeasured cells that seem to be only the host with a little of the guest weren't counted."], "on HSE06": ["Our DFT code then relaxed the perfect cell and three of the defect's structures in HSE06, on the same lattice but without dispersion forces. The perfect cell's atoms moved by up to 0.03 Å, which gained 0.14 eV, and the defect's structures were given the same moves beforehand. The valence-band top and the gap of 1.44 eV are HSE06's by our DFT code for the crystal's own cell, whose atoms were relaxed likewise, but on a k-mesh and with its symmetry kept. That widened the gap by 0.03 eV.", "At each structure's end our DFT code searched for a lower electronic state, with the net spin free. The atoms were held in that search, so it can miss a state that is lower only once they have moved. For the states that count it found none more than 0.03 eV lower.", "With r²SCAN+rVV10, VASP also relaxed the states that are stable or nearly so in a larger supercell, of 120 atoms whose images lie 16.7 Å apart, and corrected them likewise. That changed their energies by +0.01 eV at +2, +0.02 eV at +1 and +0.01 eV at 0. In that cell they and the perfect crystal were last relaxed with four k-points in place of one, which by itself changed their energies by up to 0.01 eV, except that a state with a trapped or a widely spread carrier kept one, and takes that change from a state without it. HSE06 wasn't run in that cell, and its energies at those charges are given the same changes. Any other charge takes the change of the nearest one that was repeated.", "As the Fermi level rises through the gap, the defect's charge goes from +2 to 0. (+2/0) lies 0.92 eV above the valence-band top and 0.52 eV below the conduction-band bottom. It takes more than one electron at once (negative U), and there the charge +1 lies 0.32 eV higher. No negative state was found to be stable in the gap.", "Counting from the valence-band top, the study from r²SCAN+rVV10's energies, in HSE06's gap of 1.41 eV on r²SCAN's structure, has (+2/0) at 0.86 eV.", "At a charge of +2, it has 4 Se at 2.42 to 2.45 Å. At a charge of 0, it has 3 Se at 2.45 to 2.49 Å and 1 Sb at 2.59 Å, and one Sb atom has moved 1.8 Å away from it.", "The defect's own relaxation in HSE06 gained 0.01 eV at +2, 0.01 eV at +1 and 0.03 eV at 0.", "The following capture's numbers are only for information, and aren't settled, since one of its two states isn't counted as stable. At a charge of +1 the defect can capture an electron from the conduction-band bottom, which frees 0.84 eV. The atoms then rearrange, by 35.8 amu^½ Å in mass-weighted distance, and give 0.81 eV to phonons, so the emission peaks at 0.03 eV. Of that relaxation, 0.07 eV is the correction for the cell's size, mostly for the ions' polarisation beyond it. The motion and its forces are only those within the cell. An atom moves by 1.5 Å or more, even to the nearest copy of the final structure. Any error in HSE06's gap passes into these energies. So this capture's relaxation probably includes a step from one well to another, which one pair of parabolas doesn't describe, and no phonon energy, Huang–Rhys factor, barrier or width is given. This capture is at the level (+1/0), 0.60 eV above the valence-band top and 0.84 eV below the conduction-band bottom. That isn't among the levels above, since the state at a charge of +1 misses being stable by 0.32 eV where it comes nearest. In that state, with one unpaired electron and 33% of the atoms' spin on one Sb, it has 4 Se at 2.37 to 2.48 Å."], "on DD-RSH-CAM": ["Our DFT code then relaxed the perfect cell and three of the defect's structures in DD-RSH-CAM, on the same lattice but without dispersion forces. The perfect cell's atoms moved by up to 0.03 Å, which gained 0.07 eV, and the defect's structures were given the same moves beforehand. The valence-band top and the gap of 1.37 eV are DD-RSH-CAM's by our DFT code for the crystal's own cell, whose atoms were relaxed likewise, but on a k-mesh and with its symmetry kept. That widened the gap by 0.02 eV. DD-RSH-CAM's share of exact exchange falls from 100% at short range to 7% at long range, which is the inverse of the crystal's electronic permittivity, and is half way between at 0.4 Å.", "At each structure's end our DFT code searched for a lower electronic state, with the net spin free. The atoms were held in that search, so it can miss a state that is lower only once they have moved. For the states that count it found none more than 0.03 eV lower.", "With r²SCAN+rVV10, VASP also relaxed the states that are stable or nearly so in a larger supercell, of 120 atoms whose images lie 16.7 Å apart, and corrected them likewise. That changed their energies by +0.01 eV at +2, +0.02 eV at +1 and +0.01 eV at 0. In that cell they and the perfect crystal were last relaxed with four k-points in place of one, which by itself changed their energies by up to 0.01 eV, except that a state with a trapped or a widely spread carrier kept one, and takes that change from a state without it. DD-RSH-CAM wasn't run in that cell, and its energies at those charges are given the same changes. Any other charge takes the change of the nearest one that was repeated.", "As the Fermi level rises through the gap, the defect's charge goes from +2 to 0. (+2/0) lies 0.90 eV above the valence-band top and 0.47 eV below the conduction-band bottom. It takes more than one electron at once (negative U), and there the charge +1 lies 0.28 eV higher. No negative state was found to be stable in the gap.", "Counting from the valence-band top, the study from r²SCAN+rVV10's energies, in HSE06's gap of 1.4 eV, has (+2/0) at 0.86 eV. That puts (+2/0) 0.55 eV below HSE06's conduction-band bottom.", "At a charge of +2, it has 4 Se at 2.44 to 2.47 Å. At a charge of 0, it has 3 Se at 2.48 to 2.50 Å and 1 Sb at 2.62 Å, and one Sb atom has moved 1.8 Å away from it.", "The defect's own relaxation in DD-RSH-CAM gained 0.02 eV at +2, 0.02 eV at +1 and 0.05 eV at 0.", "The following capture's numbers are only for information, and aren't settled, since one of its two states isn't counted as stable. At a charge of +1 the defect can capture an electron from the conduction-band bottom, which frees 0.74 eV. The atoms then rearrange, by 35.9 amu^½ Å in mass-weighted distance, and give 0.69 eV to phonons, so the emission peaks at 0.05 eV. Of that relaxation, 0.07 eV is the correction for the cell's size, mostly for the ions' polarisation beyond it. The motion and its forces are only those within the cell. An atom moves by 1.5 Å or more, even to the nearest copy of the final structure. Any error in DD-RSH-CAM's gap passes into these energies. So this capture's relaxation probably includes a step from one well to another, which one pair of parabolas doesn't describe, and no phonon energy, Huang–Rhys factor, barrier or width is given. This capture is at the level (+1/0), 0.63 eV above the valence-band top and 0.74 eV below the conduction-band bottom. That isn't among the levels above, since the state at a charge of +1 misses being stable by 0.28 eV where it comes nearest. In that state, with one unpaired electron, it has 4 Se at 2.39 to 2.49 Å."]}, "run_times": ["HSE06 single point, with a search for lower states, in our DFT code, 2 runs (60 to 61 atoms): 241 to 531 s each on 8 vCPUs (Intel Xeon).", "HSE06 relaxation, with a search for lower states, in our DFT code, 5 runs (60 to 61 atoms): 407 to 804 s each on 8 vCPUs (Intel Xeon).", "HSE06 band edges of the host in our DFT code (20 atoms): 21 s on 16 vCPUs (AMD EPYC).", "HSE06 relaxation of the host's own cell in our DFT code (20 atoms): 90 s on 8 vCPUs (AMD EPYC).", "HSE06 band edges of the host in our DFT code (20 atoms): 42 s on 8 vCPUs (Intel Xeon).", "DD-RSH-CAM single point, with a search for lower states, in our DFT code, 2 runs (60 to 61 atoms): 252 to 296 s each on 8 vCPUs (AMD EPYC, Intel Xeon).", "DD-RSH-CAM relaxation, with a search for lower states, in our DFT code, 5 runs (60 to 61 atoms): 845 to 1,315 s each on 8 vCPUs (Intel Xeon).", "DD-RSH-CAM band edges of the host in our DFT code (20 atoms): 33 s on 16 vCPUs (AMD EPYC).", "DD-RSH-CAM relaxation of the host's own cell in our DFT code (20 atoms): 147 s on 8 vCPUs (AMD EPYC).", "DD-RSH-CAM band edges of the host in our DFT code (20 atoms): 92 s on 8 vCPUs (AMD EPYC).", "HSE06 single point of a reference in our DFT code (2 atoms): 15 s on 8 vCPUs (AMD EPYC).", "r²SCAN+rVV10 single point, with a search for lower states, in our DFT code, 3 runs (60 to 61 atoms): 146 to 207 s each on 8 vCPUs (Intel Xeon).", "r²SCAN+rVV10 single point of a reference in our DFT code (2 atoms): 4 s on 8 vCPUs (AMD EPYC)."]}